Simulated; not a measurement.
{"formula": "Na2VOF5", "space_group": "P1", "property": "band gap", "method": {"name": "HSE06, without phonons or spin–orbit coupling, but for the values that name the coupling", "program": "dft"}, "notes": ["Coordinates of k are in the reciprocal axes of the conventional cell."], "values": {"band_gap_eV": 4.97, "gap_type": "direct", "valence_top_at": "Γ", "conduction_bottom_at": "Γ", "least_direct_gap_eV": 4.97, "band_gap_with_spin_orbit_eV": 4.96}, "structure": {"cell": {"a": 5.455, "b": 5.549, "c": 5.69, "alpha": 104.49, "beta": 109.62, "gamma": 109.36}, "sites": [["Na", "1a", 0, 0, 0], ["Na", "1a", 0.02, 0.607, 0.432], ["V", "1a", 0.5196, 0.8109, 0.2372], ["O", "1a", 0.7391, 0.8513, 0.5312], ["F", "1a", 0.232, 0.4696, 0.161], ["F", "1a", 0.2415, 0.7682, 0.8789], ["F", "1a", 0.317, 0.9721, 0.3623], ["F", "1a", 0.6686, 0.6381, 0.0478], ["F", "1a", 0.7541, 0.1411, 0.2424]], "relaxed_in": "r²SCAN", "starting_structure": "a calculated one from the Alexandria database"}, "ground_state": {"method": "r²SCAN", "program": "dft", "energy_above_hull_meV_per_atom": 23, "band_gap_eV": 3.3, "magnetic_order": "none"}, "notes_on_the_results": {"notes": ["The conduction bands are as low at the zone-boundary point k = (0, 0, 0.5), to within 0.01 eV.", "The gap with spin–orbit coupling is HSE06's, less the 0.01 eV that the coupling takes from the gap in r²SCAN on this structure."], "on_the_method": {"known_error": "In our tests on 35 oxides of early transition metals to which it gave over 4 eV, HSE06's gap was always wider than the measured one, mostly an edge of absorption, by 1.0 eV on average."}}, "run_times": {"this_property": ["HSE06 single point with band energies (9 atoms, 48 k-points, bands at 4 k-points): 18 s on 16 vCPUs (Intel Xeon).", "r²SCAN+SOC single point with band energies (9 atoms, 80 k-points, with a search for the band edges over many further k-points): 23 s on 16 vCPUs (Intel Xeon).", "Together these used 11 vCPU-minutes.", "Of these, the runs added for a study of the band edges with spin–orbit coupling (methods run: r²SCAN+SOC) used 6.1 vCPU-minutes.", "A calculation may also rest on runs that weren't added for it."]}}